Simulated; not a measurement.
{"formula": "BaSr2SnN", "space_group": "P4/mmm", "property": "Mössbauer parameters", "of": {"nucleus": "119Sn"}, "method": {"name": "r²SCAN+rVV10", "program": "dft", "known_error": "In our tests its isomer shifts missed 27 measured ones by 0.12 mm/s on average, and its splittings were typically a quarter off, and too large for tin(II)."}, "notes": ["The parameters are for atoms at rest. Velocities are for the γ ray of 23.87 keV. The splitting has the sign of eQVzz, for the excited level's tabulated quadrupole moment Q of −132 mb (Stone, IAEA, INDC(NDS)-0833, 2021).", "The hyperfine field rests on the calculated magnetic order, leaves out its orbital and dipolar parts, and isn't given as a value. At Sb in Pd₂MnSb it was 15% too large (Phys. Rev. C 13, OSTI 7362589).", "The isomer shift is against CaSnO₃ or SnO₂, from the density at the nucleus by a straight line that is fitted to the measured shifts of 27 sites. How well it ranks similar crystals hasn't been tested.", "Spin–orbit coupling is left out, which can move the gradients at and beside Sn. In our tests it moved some heavy elements' by next to nothing, and Bi's in Bi₂Se₃ by over half.", "The gradients are those of the magnetic state, whose order, uneven filling of the orbitals or slight distortion can give a site a gradient or an asymmetry that the structure's symmetry forbids.", "The remaining notes are on the crystal's structure and ground state.", "r²SCAN+rVV10 can give a metal moments that are too large, or that the real one lacks, and can choose the wrong order."], "caution": "The crystal's structure or ground state is in some doubt; see the notes after the results.", "values": {"sites": {"Sn": {"isomer_shift_mm_per_s": 1.92, "quadrupole_splitting_mm_per_s": 0.23, "Vzz_1e21_V_per_m2": -2.76, "asymmetry": 0, "Vzz_axis": "along c", "contact_hyperfine_field_T": null}}}, "structure": {"cell": {"a": 5.284, "c": 5.324}, "sites": [["Ba", "1a", 0, 0, 0], ["Sr", "2e", 0, 0.5, 0.5], ["Sn", "1c", 0.5, 0.5, 0], ["N", "1b", 0, 0, 0.5]], "relaxed_in": "r²SCAN+rVV10", "starting_structure": "a calculated one from the Alexandria database"}, "ground_state": {"method": "r²SCAN+rVV10", "program": "dft", "energy_above_hull_meV_per_atom": 39, "magnetic_order": "ferromagnetic", "kind_of_order_is_decided_in_this_method": false}, "notes_on_the_results": {"notes": ["At Sn, a coarser mesh of k-points changes the quadrupole splitting by 0.02 mm/s.", "At Sn the calculation gives a contact hyperfine field of −1.3 T, counted as positive along the crystal's net spin moment.", "By Löwdin's projections, Sn's valence shell holds 1.36 s and 3.10 p electrons, of which the p orbital along the axis of Vzz holds 1.09 electrons, and the two across it 1.01 each on average. These counts move charge from anions to cations, so they compare only between sites with like neighbours, and to about 0.03 electron. In our tests an imbalance of under 0.2 electron followed the gradient poorly. In a few test crystals an s electron was worth about +3.6 mm/s of shift, and a p electron −0.4.", "The remaining notes are on the crystal's structure and ground state.", "The magnetic order is undecided, since the lowest states are too close to rank with confidence."]}, "run_times": {"this_property": ["r²SCAN+rVV10 single point with electric field gradients, 2 runs (5 atoms, spin-polarised): 25 s (1,296 k-points) and 40 s (2,560 k-points) on 16 vCPUs (AMD EPYC).", "r²SCAN+rVV10 single point (5 atoms, 600 k-points, spin-polarised): 58 s on 4 vCPUs (AMD EPYC).", "Together these used 21 vCPU-minutes."]}}